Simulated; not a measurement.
{"formula": "PtS2Cl8", "space_group": "P2_1/c", "property": "relaxed structure and formation energy", "method": {"name": "r²SCAN+rVV10", "program": "dft", "known_error": "On crystals of molecules or chains in our tests, it missed measured formation enthalpies by 0.07 eV per atom and volumes by 3% on average. Its competing phases and elements may have used any of our builds. Put on one zero, their energies agreed within 0.13 meV per atom in nine of ten, but about one magnetic run in fifty ended in another state."}, "notes": ["The values with spin–orbit coupling rest on a further run, with no atom moved. All the others leave it out.", "The hull is built from a list of measured and predicted phases of these elements, in the same method. Most of those were relaxed by a learned potential and then loosely by DFT, which in a few left the potential's cell as it was.", "In our tests the cohesive energies of 22 transition metals missed by 0.4 eV per atom on average, and a compound carries its elements' errors in proportion.", "The cohesive energy is relative to free atoms, and not to free molecules.", "A label such as Cl1 counts that element's sites, in the structure's order.", "The formation energy is relative to fcc Pt, orthorhombic S₈ and Cl₂ molecules.", "Our list of phases has no other structure of this formula, so none was compared.", "In a crystal of molecules, the gap in r²SCAN+rVV10 was typically 35 to 45% narrower than by G₀W₀ in our tests."], "structure": {"cell": {"a": 6.214, "b": 7.058, "c": 12.343, "beta": 99.45}, "sites": [["Pt", "2a", 0, 0, 0], ["S", "4e", 0.2995, 0.2098, 0.0211], ["Cl", "4e", 0.1661, 0.6035, 0.3543], ["Cl", "4e", 0.2191, 0.0754, 0.415], ["Cl", "4e", 0.2555, 0.6683, 0.6226], ["Cl", "4e", 0.3044, 0.1635, 0.6668]], "relaxed_in": "r²SCAN+rVV10", "before_relaxation": {"source": "a measured one from the Crystallography Open Database", "space_group": "P2_1/c", "cell": {"a": 6.271, "b": 7.177, "c": 12.368, "beta": 100.14}, "sites": [["Pt", "2a", 0, 0, 0], ["S", "4e", 0.297, 0.207, 0.0189], ["Cl", "4e", 0.159, 0.607, 0.3565], ["Cl", "4e", 0.216, 0.09, 0.4094], ["Cl", "4e", 0.249, 0.665, 0.6233], ["Cl", "4e", 0.307, 0.163, 0.6601]]}}, "values": {"formation_energy_eV_per_atom": -0.517, "energy_above_hull_meV_per_atom": 0, "cohesive_energy_eV_per_atom": 2.59, "band_gap_eV": 2.09, "gap_is_direct": false, "least_direct_gap_eV": 2.14, "density_g_per_cm3": 3.38, "volume_Å3_per_atom": 24.27, "magnetic_order": "none", "formation_energy_with_spin_orbit_eV_per_atom": -0.519, "band_gap_with_spin_orbit_eV": 2.07, "least_direct_gap_with_spin_orbit_eV": 2.1, "dimensions_of_bonding": 0, "is_polar": false, "nearest_neighbours_Å": {"S–Cl": 2.0, "Pt–Cl": 2.33}, "neighbours": {"Pt": "4 Cl at 2.33 Å and 2 S at 2.36 Å [PtCl₄S₂ octahedron, angles 79 to 101°]", "S": "2 Cl at 2.00 and 2.01 Å (102° apart) and 1 Pt at 2.36 Å", "Cl1": "1 Pt at 2.33 Å", "Cl2": "1 S at 2.01 Å", "Cl3": "1 Pt at 2.33 Å", "Cl4": "1 S at 2.00 Å"}, "lowest_mixture_of_other_formulas": [{"formula": "PtS2Cl12", "space_group": "R-3m", "share_of_atoms": 0.818, "formation_energy_eV_per_atom": -0.467, "structure_is_by_analogy": true}, {"formula": "PtS2Cl2", "space_group": "C2/m", "share_of_atoms": 0.182, "formation_energy_eV_per_atom": -0.523, "structure_is_by_analogy": true}], "energy_above_that_mixture_meV_per_atom": -40}, "measured": ["Measured at an unlisted temperature: a = 6.271 Å, b = 7.177 Å, c = 12.368 Å and β = 100.14° (Paulus and Thiele, Zeitschrift für anorganische und allgemeine Chemie 588, 69, 1990; COD 1541096). The relaxed volume is 2.5% smaller. In the measured cell, the relaxed fractional coordinates put every atom within 0.13 Å of its measured place."], "notes_on_the_results": {"notes": ["DFT reaches this structure both by itself and after a learned potential has taken the relaxation's first steps. No distortion of lower symmetry was looked for, except any that an order of spins or orbitals brings, so the crystal may be unstable against one.", "The strongest bonds, judged by their lengths, form separate PtS₂Cl₈ groups, and the shortest contact between those is Cl–Cl at 3.21 Å.", "No moments survive from a start with parallel spins.", "The band gap is indirect, from a point near k = (0.24, 0.17, −0.43) to Γ. The least direct gap lies at a point near k = (0.2, 0.08, −0.25). Here k is in the reciprocal axes of the conventional cell."]}, "run_times": {"relaxation_and_ground_state": ["r²SCAN+rVV10 single point, 2 runs (22 atoms, spin-polarised): 10 s (24 k-points) and 11 s (16 k-points) on 16 vCPUs (AMD EPYC).", "r²SCAN+rVV10 single point (22 atoms, 18 k-points): 13 s on 4 vCPUs (Intel Xeon).", "r²SCAN+rVV10 relaxation, 3 runs (22 atoms): from 11 s (12 k-points, 6 steps) to 19 s (16 k-points, 9 steps) on 16 vCPUs (AMD EPYC), summing to 45 s.", "r²SCAN+rVV10 single point with band energies, 4 runs (22 atoms, 24 k-points): from 8 s (bands at 10 k-points) to 16 s (bands at 55 k-points) on 16 vCPUs (AMD EPYC), summing to 45 s.", "r²SCAN+rVV10+SOC single point with band energies (22 atoms, 18 k-points, bands at 15 k-points): 19 s on 16 vCPUs (AMD EPYC).", "Together these used 36 vCPU-minutes."]}}